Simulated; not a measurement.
{"formula": "Bi2Se3", "space_group": "R-3m", "property": "a dopant's or impurity's charge states, levels and formation energy", "of": {"defect": "interstitial Al"}, "series": ["Guests between the atoms in Bi2Se3 (R-3m)", "Al between the atoms in different crystals"], "results": {"r²SCAN+rVV10": {"method": {"name": "r²SCAN+rVV10 supercell at one k-point, searched from several starting structures in PBEsol, corrected for its size, and set against HSE06's band edges, with the energies of the states that are stable or nearly so from a larger supercell of 95 atoms at four k-points", "program": "VASP 6.6.1 for the supercells and the alignment of the band edges, and our DFT code for the host's permittivities, gap in HSE06 and competing phases, with our own scripts for the search, the relaxations and the size correction", "known_error": "As it's run here, against 10 measured levels of interstitials (all in Si or Ge), this method was 0.08 eV off on average, or 7% of the gap (18% at worst), where guessing mid-gap is 27% off. Any that it didn't find in the gap (2) count as at its edge. That passed our mark. For impurities of all sorts it missed our pass mark in Ge, since it lacked over a fifth of the levels and it often mistook the change from one guest to another: 29 levels were 24% of the gap off on average, and mostly too high. The tests of the method as it's run here weren't blind: the calculation, and our rules for which values count, were refined after results on those cases had been seen, though nothing was fitted to them. Formation energies were checked only for 8 interstitial 3d metals in Si, and were 0.43 eV (16%) from measured ones on average, and mostly too low.", "formation_energies": "They are VASP's, all lowered by 0.04 eV, which is our DFT code's difference from it on single points at a charge of +3, each with its own elements. That is because VASP's PAW files here are lighter."}, "values": {"host_band_gap_in_HSE06_eV": 0.81, "stable_charges": [3, 2, 1, 0], "further_charges_may_be_stable": true, "transition_levels": [{"charges": "+3/+2", "rests_on": "a hydrogen-like model with r²SCAN's band mass", "above_valence_band_eV": 0.8, "below_conduction_band_eV": 0.01, "kind": "shallow donor"}, {"charges": "+2/+1", "rests_on": "a hydrogen-like model with r²SCAN's band mass", "above_valence_band_eV": 0.8, "below_conduction_band_eV": 0.0, "kind": "shallow donor"}, {"charges": "+1/0", "rests_on": "a hydrogen-like model with r²SCAN's band mass", "above_valence_band_eV": 0.81, "below_conduction_band_eV": 0.0, "kind": "shallow donor"}], "formation_energy_with_fermi_level_at_valence_band_top_eV": {"+3": -1.05, "+2": -0.25, "+1": 0.55, "0": 1.36}, "formation_energy_with_fermi_level_in_mid_gap_eV": 0.16, "growth_for_these_energies": {"favours_the_defect": "most", "chemical_potentials_from_elements_at_0_K_eV": {"Al": -1.53}, "in_equilibrium_with": ["elemental Bi", "solid BiAl₂Se₄ from the Materials Project"]}}, "bader_charges": {"method": "Bader's partition of r²SCAN+rVV10's density in our DFT code, on VASP's structures and spins, in units of e. They are usually much smaller than formal charges.", "by_the_cell's_charge": {"+3": {"guest": 2.26, "nearest_neighbours": [{"element": "Se", "count": 4, "mean_charge": -1.01, "in_the_perfect_crystal": -0.66}]}}}, "second_code": {"method": "Our DFT code repeated the stable states in r²SCAN+rVV10 as single points on VASP's structures and spins, with its own PAW files and its own energies of the elements. It then searched each for a lower electronic state, with the spin free and the atoms held. The structures, the band edges, any change in a larger supercell and any hydrogen-like estimate are taken from the first calculation, so those aren't checked.", "formation_energy_from_the_elements_in_mid_gap": {"VASP_eV": -1.32, "dft_eV": -1.37, "difference_as_percent": -3.2}, "search_by_charge": {"+3": "It found no state more than 0.05 eV lower."}}}, "HSE06": {"method": {"name": "HSE06 supercell at one k-point, with the atoms relaxed from where r²SCAN+rVV10 left them after a search in PBEsol, and corrected for its size, with r²SCAN+rVV10's changes of energy in a larger supercell of 95 atoms at four k-points", "program": "Our DFT code, after the semilocal runs in VASP 6.6.1, with our own scripts for the search, the relaxations and the size correction", "known_error": "As it's run here, against 9 measured levels of interstitials (all in Si or Ge), this method was 0.13 eV off on average, or 12% of the gap (28% at worst), where guessing mid-gap is 26% off. Any that it didn't find in the gap (2) count as at its edge. That missed our pass mark, since it lacked over a fifth of the levels. It gave no value for 1 more. For impurities of all sorts it missed our pass mark in Ge, since it lacked over a fifth of the levels and it often mistook the change from one guest to another: 30 levels were 24% of the gap off on average, and mostly too high. The tests of the method as it's run here weren't blind: the calculation, and our rules for which values count, were refined after results on those cases had been seen, though nothing was fitted to them."}, "values": {"host_band_gap_eV": 0.84, "stable_charges": [3, 2, 1, 0], "further_charges_may_be_stable": true, "transition_levels": [{"charges": "+3/+2", "rests_on": "a hydrogen-like model with r²SCAN's band mass", "above_valence_band_eV": 0.83, "below_conduction_band_eV": 0.01, "kind": "shallow donor"}, {"charges": "+2/+1", "rests_on": "a hydrogen-like model with r²SCAN's band mass", "above_valence_band_eV": 0.84, "below_conduction_band_eV": 0.0, "kind": "shallow donor"}, {"charges": "+1/0", "rests_on": "a hydrogen-like model with r²SCAN's band mass", "above_valence_band_eV": 0.84, "below_conduction_band_eV": 0.0, "kind": "shallow donor"}]}}, "DD-RSH-CAM": {"method": {"name": "DD-RSH-CAM supercell at one k-point, with the atoms relaxed from where r²SCAN+rVV10 left them after a search in PBEsol, and corrected for its size, with r²SCAN+rVV10's changes of energy in a larger supercell of 95 atoms at four k-points", "program": "Our DFT code, after the semilocal runs in VASP 6.6.1, with our own scripts for the search, the relaxations and the size correction", "known_error": "As it's run here, against 9 measured levels of interstitials (all in Si or Ge), this method was 0.23 eV off on average, or 20% of the gap (54% at worst), and mostly too high, where guessing mid-gap is 26% off. Any that it didn't find in the gap (2) count as at its edge. That missed our pass mark, since it lacked over a fifth of the levels. It gave no value for 1 more. For impurities of all sorts it missed our pass mark in Ge, since it lacked over a fifth of the levels and it often mistook the change from one guest to another: 30 levels were 23% of the gap off on average, and mostly too high. The tests of the method as it's run here weren't blind: the calculation, and our rules for which values count, were refined after results on those cases had been seen, though nothing was fitted to them."}, "values": {"host_band_gap_eV": 0.75, "stable_charges": [3, 2, 1, 0], "further_charges_may_be_stable": true, "transition_levels": [{"charges": "+3/+2", "rests_on": "a hydrogen-like model with r²SCAN's band mass", "above_valence_band_eV": 0.74, "below_conduction_band_eV": 0.01, "kind": "shallow donor"}, {"charges": "+2/+1", "rests_on": "a hydrogen-like model with r²SCAN's band mass", "above_valence_band_eV": 0.75, "below_conduction_band_eV": 0.0, "kind": "shallow donor"}, {"charges": "+1/0", "rests_on": "a hydrogen-like model with r²SCAN's band mass", "above_valence_band_eV": 0.75, "below_conduction_band_eV": 0.0, "kind": "shallow donor"}]}}}, "agreement": "The functionals r²SCAN+rVV10, HSE06 and DD-RSH-CAM agree that this defect can turn positive (a donor level), and that it is stable at a charge of +3, +2, +1 and 0. A level counts here however deep it is, and needn't dope the crystal. Further charges may be stable in each. Of the levels that can be compared, (+2/+1) differs most: r²SCAN+rVV10, HSE06 and DD-RSH-CAM make it shallow by the same hydrogen-like model, and differ by 1% of the gap. These results aren't independent: the hybrids start from r²SCAN+rVV10's structures and spins, or from each other's, and try no other charge, and r²SCAN+rVV10 takes HSE06's band edges.", "formation_energy_from_the_elements_in_mid_gap": {"about": "The guest comes from its element at 0 K, and any atom that it replaces returns to its own, so no compound limits their chemical potentials. The Fermi level is in the middle of HSE06's gap, and each method has its own lowest charge there. The elements have r²SCAN's structures and magnetic orders in each method, but for weak moments and moves worth under 0.05 eV, and any change that r²SCAN found in a larger supercell is added in each. Unless it's noted otherwise, the r²SCAN and rev-vdW-DF2 values are VASP's, shifted by our DFT code's difference from it on single points in r²SCAN. The HSE06 value comes from the same code and supercells as its levels, with no dispersion forces. The rev-vdW-DF2 value comes from single points in VASP on r²SCAN's structures and spins, at each charge within 0.5 eV of the lowest in r²SCAN. HSE06's and rev-vdW-DF2's formation energies haven't been checked against measurements.", "r²SCAN+rVV10": {"program": "VASP, shifted towards our DFT code", "charge": 3, "energy_eV": -1.37}, "HSE06": {"program": "our DFT code", "charge": 3, "energy_eV": -1.63, "by_charge_with_fermi_level_at_valence_band_top_eV": {"+3": -2.89}}, "rev-vdW-DF2": {"program": "VASP, shifted towards our DFT code", "charge": 3, "energy_eV": -1.21}, "agreement": {"on_the_sign": "they agree", "spread_eV": 0.42, "spread_as_percent_of_the_mean_size": 30}}, "explaining_quantities": {"about": "These are for the first supercell, and the charges that came out stable, except those whose energy is only an estimate. Each functional relaxes from the last one's structure, and stops once it's predicted to gain under 8 meV more (16 in r²SCAN, after its first step), so distances may be a few hundredths of an Å off its own minimum, or still the last one's. One k-point can split bonds that should be equal, by as much as 6% for a soft centre in a narrow gap, and so a splitting of that size doesn't show a real distortion. A guest's move off its site may be false too. Orbitals are Kohn–Sham ones at the supercell's one k-point, which misses the band edges, and count from that functional's own valence-band top with no correction for the cell's charge, so they aren't transition levels. The nearest atoms needn't all be bonded.", "host_band_edges_on_r²SCAN+rVV10's_structure_with_the_mean_potentials_aligned": {"r²SCAN+rVV10": {"valence_band_top_eV": 0.0, "conduction_band_bottom_eV": 0.59}, "HSE06": {"valence_band_top_eV": -0.17, "conduction_band_bottom_eV": 0.64}}, "host_static_permittivity_in_r²SCAN_principal_values": [14.5, 81.7, 81.7], "r²SCAN+rVV10": {"moments_and_shares": "within VASP's atomic spheres", "by_charge": {"+3": {"nearest_atoms_Å": {"Se": [2.34, 2.38, 2.39, 2.4]}, "largest_move_of_a_host_atom_Å": 0.35, "the_cell's_moment_μB": 0, "highest_filled_orbital": {"eV": -0.32, "percent_on_the_guest": 0}, "lowest_empty_orbital": {"eV": 1.14, "percent_on_the_guest": 0}}}}, "HSE06": {"moments_and_shares": "Hirshfeld's and Voronoi's, in our DFT code", "by_charge": {"+3": {"nearest_atoms_Å": {"Se": [2.34, 2.38, 2.39, 2.4]}, "largest_move_of_a_host_atom_Å": 0.29, "the_cell's_moment_μB": 0, "highest_filled_orbital": {"eV": -0.31, "percent_on_the_guest": 0}, "lowest_empty_orbital": {"eV": 1.42, "percent_on_the_guest": 0}}}}, "DD-RSH-CAM": {"moments_and_shares": "Hirshfeld's and Voronoi's, in our DFT code", "by_charge": {"+3": {"nearest_atoms_Å": {"Se": [2.34, 2.38, 2.39, 2.4]}, "largest_move_of_a_host_atom_Å": 0.31, "the_cell's_moment_μB": 0, "highest_filled_orbital": {"eV": -0.34, "percent_on_the_guest": 0}, "lowest_empty_orbital": {"eV": 1.32, "percent_on_the_guest": 0}}}}}, "structure": {"host": {"relaxed_in": "r²SCAN+rVV10", "relaxed_by": "our DFT code", "cell": {"a": 4.145, "c": 29.28}, "sites": [["Bi", "6c", 0, 0, 0.3994], ["Se", "3a", 0, 0, 0], ["Se", "6c", 0, 0, 0.2143]], "starting_structure": "a measured one from the Crystallography Open Database"}, "defect_in_r²SCAN+rVV10": {"supercell_vectors_Å": [[-10.362, 3.589, 0.0], [-4.145, -4.786, -9.76], [-6.217, -5.982, 9.76]], "the_16_nearest_atoms_from_the_guest_by_charge_Å": {"+3": [["Se", 0.02, -0.02, 2.34], ["Se", 1.94, 1.13, -0.8], ["Se", -1.95, 1.14, -0.78], ["Se", -0.01, -2.26, -0.8], ["Bi", -0.04, 2.48, -2.48], ["Bi", 2.1, -1.25, -2.52], ["Bi", -2.14, -1.23, -2.52], ["Se", -0.01, 0.01, -4.34], ["Bi", -2.23, -1.27, 3.65], ["Bi", 2.29, -1.27, 3.61], ["Bi", 0.0, 2.57, 3.65], ["Se", -2.05, 3.6, 1.96], ["Se", 2.1, -3.59, 1.96], ["Se", 2.05, 3.61, 1.99], ["Se", -2.1, -3.59, 1.97], ["Se", -4.15, -0.03, 1.99]]}}}, "notes": {"on all the methods": ["Charges from +3 to +1 were calculated, in a supercell of 50 atoms whose images lie 11.0 Å apart. There, at one mean-value k-point, away from Γ, VASP relaxed 66 defect structures with PBEsol, and then, with r²SCAN+rVV10, the best at each charge that the defect held. A relaxation stops, often at its first step in the second functional, once it is predicted to gain under 4 meV more in the first or 8 meV in the second (16 after its first step), and that gain is counted. One that runs out of steps may have up to 50 meV left. The size correction (after Kumagai and Oba) uses a static permittivity of 15 to 82 by axis. Of the structures in PBEsol, 48 began from random places, at charges of +3 and +1, and two of these came to no usable end. An earlier best structure at each such charge was also relaxed further in PBEsol, towards a tolerance of 0.2 meV. Where PBEsol left other forms near the best there, the lowest few were relaxed in r²SCAN+rVV10 too. Last, three in PBEsol began from the best structure of a nearby charge. That stage found no clearly lower state that is counted.", "At a charge of +3, it has 4 Se at 2.34 to 2.40 Å.", "No run was made at a charge of 0, so a deeper state there isn't ruled out. No run was made at a negative charge, since the search stops where PBEsol shows no level of the defect's own for more electrons, so such a state isn't ruled out.", "Only its likeliest places and some random ones were calculated, so a lower one may have been missed.", "A guest that takes a host atom's site, and leaves that atom between the others, can count as this defect too, but the search often misses such forms. The values aren't compared with those of the two as separate defects, which may cost less.", "Only the nearest neighbours are listed, so longer bonds may be left out.", "Every value leaves out spin–orbit coupling, which in r²SCAN+rVV10 narrows the host's gap by 0.55 eV (91%).", "The host was relaxed with its symmetry kept. On a coarser k-mesh that both codes took, VASP's gap with the supercell's PAW files differs from our DFT code's in HSE06 by +0.001 eV (+0.1%), and in DD-RSH-CAM by +0.022 eV (+3.0%).", "DD-RSH-CAM's share of exact exchange comes from the electronic permittivity in r²SCAN, and wasn't made self-consistent. Fitted to the screening in the random-phase approximation on r²SCAN's bands, its inverse range is 1.19 Å⁻¹.", "Spin–orbit coupling closes the host's gap in r²SCAN, or nearly does, and may invert its bands, so that gap's change may understate how far the edges move.", "The search can still miss a lower structure. In 91 settled defects of a random sample, twelve further random starting structures at each charge that they held lowered the least energy at some Fermi level by over 0.1 eV in 11, in r²SCAN's first supercell. The median of those falls was 0.4 eV (17% of the gap), and the largest 1.9 eV. Counting unstable charges too, 27 of 424 states fell by over 0.1 eV. This record's search had one more round than was tested there, and how often that still misses a structure wasn't measured.", "To scale any error here, 0.1 eV is 12% of this crystal's gap in HSE06. The tests and other runs of ours that the methods' notes cite mostly used earlier builds of the programs."], "on r²SCAN+rVV10": ["Aligned by the mean electrostatic potential, HSE06's valence-band top lies 0.17 eV below r²SCAN+rVV10's, and its conduction-band bottom 0.05 eV above r²SCAN+rVV10's, whose gap is 0.59 eV with the supercell's settings. Unless it is said below, a deep level stays put while those edges move, so its depth changes by that edge's shift.", "With r²SCAN+rVV10, VASP also relaxed the states that are stable or nearly so in a larger supercell, of 95 atoms whose images lie 14.3 Å apart, and corrected them likewise. That changed their energies by +0.15 eV at +3 and −0.02 eV at +1. In that cell they and the perfect crystal were last relaxed with four k-points in place of one, which by itself changed their energies by up to 0.08 eV. The results include those changes, while the structures are the first cell's. Any other charge takes the change of the nearest one that was repeated. Counting from the valence-band top, the first cell alone gave (+3/+2) shallow, about 0.01 eV from the conduction-band bottom by a hydrogen-like model; (+2/+1) shallow, under 0.01 eV from the conduction-band bottom by a hydrogen-like model; (+1/0) shallow, under 0.01 eV from the conduction-band bottom by a hydrogen-like model. A still larger cell might move the formation energy by up to as much again, either way.", "The level (+3/+2) is shallow: no deeper state of its electron was found by a search that began in PBEsol, and a hydrogen-like model with a calculated band mass of 0.17 free-electron masses binds it by roughly 0.01 eV. The level (+2/+1) is shallow: no deeper state of its electron was found by a search that began in PBEsol, and a hydrogen-like model with a calculated band mass of 0.17 free-electron masses binds it by under 0.01 eV. The level (+1/0) is shallow: no supercell had that charge, and a hydrogen-like model with a calculated band mass of 0.17 free-electron masses binds it by under 0.01 eV.", "At a charge of +1 it or the atoms near it can rearrange, but the best such structure that was found misses being stable by 0.10 eV where it comes nearest: it has 3 Se at 2.42 Å and 1 Bi at 2.72 Å, and one Bi atom has moved 1.7 Å away from it.", "From its element at 0 K, whatever else that would form, it costs 1.53 eV less.", "With the Fermi level less than 0.35 eV above the valence-band top its energy is below zero, so it would form until it had pushed the Fermi level back.", "The chemical potentials rest on energies at 0 K in r²SCAN+rVV10, by our DFT code, of the elements, the host and any competing phases, each relaxed within its symmetry and searched for lower magnetic states in small cells. Those phases were picked from lists of known and predicted crystals by earlier calculations and learned potentials' estimates, so one may have been missed. Unmeasured cells that seem to be only the host with a little of the guest weren't counted."], "on HSE06": ["Our DFT code then relaxed the perfect cell and four of the defect's structures in HSE06, on the same lattice but without dispersion forces. The perfect cell's atoms moved by up to 0.03 Å, which gained 0.04 eV, and the defect's structures were given the same moves beforehand. The valence-band top and the gap of 0.84 eV are HSE06's by our DFT code for the crystal's own cell, whose atoms were relaxed likewise, but on a k-mesh and with its symmetry kept. That widened the gap by 0.03 eV.", "At each structure's end our DFT code searched for a lower electronic state, with the net spin free. The atoms were held in that search, so it can miss a state that is lower only once they have moved. For the states that count it found none more than 0.03 eV lower.", "With r²SCAN+rVV10, VASP also relaxed the states that are stable or nearly so in a larger supercell, of 95 atoms whose images lie 14.3 Å apart, and corrected them likewise. That changed their energies by +0.15 eV at +3 and −0.02 eV at +1. In that cell they and the perfect crystal were last relaxed with four k-points in place of one, which by itself changed their energies by up to 0.08 eV. HSE06 wasn't run in that cell, and its energies at those charges are given the same changes. Any other charge takes the change of the nearest one that was repeated.", "As the Fermi level rises through the gap, the defect's charge goes from +3 to +2, then +1, then 0. (+3/+2) is shallow: no deeper state of its electron was found, and a hydrogen-like model with a calculated band mass of 0.17 free-electron masses binds it by roughly 0.01 eV. (+2/+1) is shallow: no deeper state of its electron was found, and a hydrogen-like model with a calculated band mass of 0.17 free-electron masses binds it by under 0.01 eV. (+1/0) is shallow: no supercell had that charge, and a hydrogen-like model with a calculated band mass of 0.17 free-electron masses binds it by under 0.01 eV. No negative state was found to be stable in the gap.", "Counting from the valence-band top, the study from r²SCAN+rVV10's energies, in HSE06's gap of 0.81 eV on r²SCAN's structure, has (+3/+2) shallow, about 0.01 eV from the conduction-band bottom by a hydrogen-like model; (+2/+1) shallow, under 0.01 eV from the conduction-band bottom by a hydrogen-like model; (+1/0) shallow, under 0.01 eV from the conduction-band bottom by a hydrogen-like model.", "At a charge of +1 it can rearrange, but the best such structure that was found misses being stable by 0.19 eV where it comes nearest: it has 3 Se at 2.42 Å and 1 Bi at 2.73 Å, and one Bi atom has moved 1.7 Å away from it.", "The defect's own relaxation in HSE06 gained 0.02 eV at +3, 0.02 eV at +2 and 0.01 eV at +1.", "These further numbers aren't settled. Another state at a charge of +2 isn't counted, since some of the charge is in a band. If it is counted, then by HSE06's own states, at +3, +2 and +1, (+3/+2) lies 0.34 eV inside the conduction band. The energy of so spread an electron depends on the cell. At its one k-point, the perfect crystal's lowest empty level lies 0.55 eV above the conduction-band bottom, and the electron gains up to 0.09 eV by exchange with itself.", "A shallow level's depth isn't the hybrid's own, since the model takes the mass and permittivity that the study in r²SCAN used."], "on DD-RSH-CAM": ["Our DFT code then relaxed the perfect cell and four of the defect's structures in DD-RSH-CAM, on the same lattice but without dispersion forces. The perfect cell's atoms moved by up to 0.01 Å, which gained 0.01 eV, and the defect's structures were given the same moves beforehand. The valence-band top and the gap of 0.75 eV are DD-RSH-CAM's by our DFT code for the crystal's own cell, whose atoms were relaxed likewise, but on a k-mesh and with its symmetry kept. That widened the gap by 0.02 eV. DD-RSH-CAM's share of exact exchange falls from 100% at short range to 6% at long range, which is the inverse of the crystal's electronic permittivity, and is half way between at 0.4 Å.", "At each structure's end our DFT code searched for a lower electronic state, with the net spin free. The atoms were held in that search, so it can miss a state that is lower only once they have moved. For the states that count it found none more than 0.03 eV lower.", "With r²SCAN+rVV10, VASP also relaxed the states that are stable or nearly so in a larger supercell, of 95 atoms whose images lie 14.3 Å apart, and corrected them likewise. That changed their energies by +0.15 eV at +3 and −0.02 eV at +1. In that cell they and the perfect crystal were last relaxed with four k-points in place of one, which by itself changed their energies by up to 0.08 eV. DD-RSH-CAM wasn't run in that cell, and its energies at those charges are given the same changes. Any other charge takes the change of the nearest one that was repeated.", "As the Fermi level rises through the gap, the defect's charge goes from +3 to +2, then +1, then 0. (+3/+2) is shallow: no deeper state of its electron was found, and a hydrogen-like model with a calculated band mass of 0.17 free-electron masses binds it by roughly 0.01 eV. (+2/+1) is shallow: no deeper state of its electron was found, and a hydrogen-like model with a calculated band mass of 0.17 free-electron masses binds it by under 0.01 eV. (+1/0) is shallow: no supercell had that charge, and a hydrogen-like model with a calculated band mass of 0.17 free-electron masses binds it by under 0.01 eV. No negative state was found to be stable in the gap.", "Counting from the valence-band top, the study from r²SCAN+rVV10's energies, in HSE06's gap of 0.8 eV, has (+3/+2) shallow, about 0.01 eV from the conduction-band bottom by a hydrogen-like model; (+2/+1) shallow, under 0.01 eV from the conduction-band bottom by a hydrogen-like model; (+1/0) shallow, under 0.01 eV from the conduction-band bottom by a hydrogen-like model.", "At a charge of +1 it can rearrange, but the best such structure that was found misses being stable by 0.18 eV where it comes nearest: it has 3 Se at 2.42 Å and 1 Bi at 2.75 Å, and one Bi atom has moved 1.7 Å away from it.", "The defect's own relaxation in DD-RSH-CAM gained 0.01 eV at +3, 0.01 eV at +2 and 0.01 eV at +1.", "These further numbers aren't settled. Another state at a charge of +2 isn't counted, since some of the charge is in a band. If it is counted, then by DD-RSH-CAM's own states, at +3, +2 and +1, (+3/+2) lies 0.31 eV inside the conduction band. The energy of so spread an electron depends on the cell. At its one k-point, the perfect crystal's lowest empty level lies 0.55 eV above the conduction-band bottom, and the electron gains up to 0.11 eV by exchange with itself.", "A shallow level's depth isn't the hybrid's own, since the model takes the mass and permittivity that the study in r²SCAN used."]}, "run_times": ["HSE06 single point, with a search for lower states, in our DFT code (50 atoms): 248 s on 8 vCPUs (Intel Xeon).", "HSE06 relaxation, with a search for lower states, in our DFT code, 5 runs (50 to 51 atoms): 290 to 2,161 s each on 8 vCPUs (Intel Xeon).", "HSE06 band edges of the host in our DFT code (5 atoms): 5 s on 16 vCPUs (AMD EPYC).", "HSE06 relaxation of the host's own cell in our DFT code (5 atoms): 45 s on 8 vCPUs (Intel Xeon).", "HSE06 band edges of the host in our DFT code (5 atoms): 14 s on 8 vCPUs (AMD EPYC).", "DD-RSH-CAM single point, with a search for lower states, in our DFT code (50 atoms): 246 s on 8 vCPUs (AMD EPYC).", "DD-RSH-CAM relaxation, with a search for lower states, in our DFT code, 5 runs (50 to 51 atoms): 438 to 3,678 s each on 8 vCPUs (AMD EPYC, Intel Xeon).", "DD-RSH-CAM band edges of the host in our DFT code, 2 runs (5 atoms): 8 to 17 s each on 16 vCPUs (AMD EPYC, Intel Xeon).", "DD-RSH-CAM relaxation of the host's own cell in our DFT code (5 atoms): 32 s on 8 vCPUs (AMD EPYC).", "HSE06 single point of a reference in our DFT code (1 atoms): 11 s on 8 vCPUs (AMD EPYC).", "r²SCAN+rVV10 single point, with a search for lower states, in our DFT code, 2 runs (50 to 51 atoms): 56 to 123 s each on 8 vCPUs (AMD EPYC, Intel Xeon).", "r²SCAN+rVV10 single point of a reference in our DFT code (1 atoms): 2 s on 8 vCPUs (AMD EPYC)."]}